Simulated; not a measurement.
{"formula": "Bi2ZnB2O7", "space_group": "Pba2", "property": "the electronic and static permittivities, Born charges and optical vibrations at Γ", "method": {"name": "the dielectric response, starting from the crystal as relaxed in r²SCAN0", "program": "our DFT code", "run_in": "r²SCAN0", "by_quantity": ["birefringence: r²SCAN0, of the electrons alone, at long wavelengths; in size", "refractive index: r²SCAN0, of the electrons alone, at long wavelengths"], "in_general": "Perturbation theory gives the electronic permittivity and, except in most magnets, the Born charges. Where it can't take the ground state's functional, another stands in. Harmonic vibrations give the ions' part. Against measurements, r²SCAN's electronic permittivity was typically 5% off (HSE06's 2%), at worst 31% high or 66% low, and the top frequency 3%. Across 120 crystals, r²SCAN's static permittivity was typically 4% off below 20, and 21% above. Our DFT code gives the electrons' response and force constants. A repeat uses VASP. Our own scripts take slopes where runs give only forces or Berry phases, impose symmetry and sum rules, find the modes, and apply Gonze and Lee's formulas.", "caveats": ["Our DFT code calculated the response to a field and the vibrations at Γ by perturbation theory in r²SCAN0, for the relaxed crystal. The force constants come from a coarser k-mesh than usual, and are corrected by the change that r²SCAN shows between the two. The field's k-mesh was a little too coarse. So the response is corrected by two thirds of the change that r²SCAN shows from that mesh to a converged one, since HSE06's electronic permittivity changed by about that share in our tests."]}, "structure": {"cell": {"a": 10.778, "b": 10.99, "c": 4.868}, "sites": [["Bi", "4c", 0.0164, 0.1885, 0.0019], ["Bi", "4c", 0.181, 0.5348, 0], ["Zn", "4c", 0.241, 0.2607, 0.5097], ["B", "4c", 0.0155, 0.6268, 0.4569], ["B", "4c", 0.1159, 0.9815, 0.4949], ["O", "2a", 0, 0, 0.6185], ["O", "2b", 0, 0.5, 0.3705], ["O", "4c", 0.0224, 0.6429, 0.7529], ["O", "4c", 0.0853, 0.2985, 0.3312], ["O", "4c", 0.1313, 0.6707, 0.3147], ["O", "4c", 0.1356, 0.0275, 0.2424], ["O", "4c", 0.198, 0.9163, 0.6401], ["O", "4c", 0.1994, 0.1753, 0.8436]], "relaxed_in": "r²SCAN0", "starting_structure": "a measured one from the Crystallography Open Database"}, "values": {"electronic_permittivity": 3.89, "static_permittivity": 19.2, "refractive_index": 1.971, "birefringence": 0.062, "lowest_optical_vibration_at_Γ_in_cm⁻¹": 53, "highest_vibration_at_Γ_without_the_longitudinal_shift_in_cm⁻¹": 1426, "highest_vibration_at_Γ_with_the_longitudinal_shift_in_cm⁻¹": 1466}, "notes_on_the_results": {"notes": ["Our DFT code calculated the response to a field and the vibrations at Γ by perturbation theory in r²SCAN0, for the relaxed crystal. The force constants come from a coarser k-mesh than usual, and are corrected by the change that r²SCAN shows between the two. The field's k-mesh was a little too coarse. So the response is corrected by two thirds of the change that r²SCAN shows from that mesh to a converged one, since HSE06's electronic permittivity changed by about that share in our tests. Uncorrected, its mean is 3.82.", "Electronic permittivity ε∞, with the ions held: 4.00 along a, 3.76 along b and 3.89 along c, with a mean of 3.89. Well below the gap and above the vibrations, the mean gives a refractive index of 1.971, and the birefringence is 0.062.", "Born charges in e, as means over directions, with their range over an element's sites: Bi +4.07 to +4.33, Zn +2.24, B +2.36 to +2.71, O −2.43 to −2.10.", "Static permittivity, with the ions free and the cell held: 30.1 along a, 14.6 along b and 12.8 along c, with a mean of 19.2. Of the 15.3 that the ions add to the mean, 3.63 comes from the vibration at 53 cm⁻¹ (kinetic energy 88% Bi) and 1.48 from that at 104 cm⁻¹ (38% Bi, 38% O and 19% Zn). The polar vibrations' mean frequency, weighted by what each adds and taken over inverse squares, is 89 cm⁻¹.", "Optical vibrations at Γ, without the longitudinal shift, run from 53 to 1426 cm⁻¹, and number 141. The lowest one's kinetic energy is 88% Bi, and the highest one's 74% B and 26% O. With the field that a long polar wave brings, the highest frequency in any direction is 1466 cm⁻¹."]}, "run_times": {"this_calculation": ["Our DFT code, r²SCAN0 DFPT Γ-point phonons with their ground state (48 atoms, 8 k-points): 89 min on 32 vCPUs (AMD EPYC).", "Our DFT code, r²SCAN DFPT Γ-point phonons with their ground state, 2 runs (48 atoms): 21 min (8 k-points) and 56 min (24 k-points) on 16 vCPUs (AMD EPYC).", "Our DFT code, r²SCAN0 single point (48 atoms, 4 k-points): 3.0 min on 16 vCPUs (Intel Xeon).", "Our DFT code, r²SCAN0 DFPT permittivity and Born charges with their ground state (48 atoms, 4 k-points): 7.4 min on 16 vCPUs (AMD EPYC).", "Our DFT code, r²SCAN DFPT permittivity and Born charges with their ground state, 2 runs (48 atoms): 79 s (4 k-points) and 7.7 min (24 k-points, 96-point k-mesh for the field's response in a reduced basis) on 16 vCPUs (AMD EPYC).", "Together these used 73 vCPU-hours."]}}